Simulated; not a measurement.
{"property": "migration barrier of a dopant or an impurity", "host": "InGaZnO4", "host_structure": "ordered crystalline", "guest": "Mn", "defect": "interstitial Mn", "charge": 2, "unpaired_electrons": 5, "choice_of_charge": "A rough first look in r²SCAN tried the charges +3, +2, +1 and 0, and set aside 0, for which it had no lowest form that held its carriers. This one was taken as the lowest of the rest over part of the gap. It needn't be the stable one at a given Fermi level.", "definition": "The highest point of the lowest path that was found on which the guest can travel without end in at least one direction, counted from the defect's lowest form (a form is a relaxed local minimum), at a fixed charge and spin. As for diffusion in equilibrium, the path needn't pass through that form, though a guest that starts there has to get out of it first. The guest may take a host atom's site while that atom stays beside it (within 3.3 Å for the lowest form, unless the path has a lower one, and about 4.6 Å on the way, or 0.3 Å more in the larger cell). It leaves out the energy to form the defect, and any trapping at others.", "method": "Plane-wave PAW DFT in our DFT code, on the host's r²SCAN lattice, with the supercell fixed and all atoms free. Forms were relaxed from many starts and joined by climbing-image elastic bands, in r²SCAN at 420 eV, in 84 sites with one mean-value k-point. The search then went on from its low forms and hops in 252 sites with one mean-value k-point. In all it took 248 relaxations and 191 bands in r²SCAN. r²SCAN's barrier is from single points on the deciding structures, at 520 eV with 2×2×2 k-points. HSE06's adds to each of those the change from r²SCAN to HSE06 in the 84-site cell, where both relaxed the forms and the bands. HSE06 had no search of its own. The number of unpaired electrons was held, and a path on which it changes could be lower. A charged cell has a uniform background, and no correction, which would nearly cancel in a barrier. There is no zero-point, thermal, spin–orbit or added dispersion term.", "known_errors": "Against measured barriers of interstitials, r²SCAN missed 13 in covalent semiconductors, mostly silicon, by 0.11 eV on average (at worst 0.75 too low); 5 of H, Li and He in TiO₂, SnO₂ and In₂O₃ by 0.42 eV on average (at worst 1.15 too low); and 10 loosely measured ones, most in nitrides, by 0.43 eV on average (at worst 1.15 too low). HSE06 did about as well. None was of a halogen or in HfO₂, ZrO₂ or Al₂O₃, and a measured barrier can include trapping or be along a harder direction. The search can miss a lower form or path. A second one, with other random starts and twice the effort, moved 3 of 97 barriers by over 0.1 eV. VASP, on the same structures, came within 0.02 eV of 18 r²SCAN barriers of closed-shell defects in hosts with a gap, on average, and 0.11 at worst.", "doubts": ["Some of these results are doubtful; see the notes after them."], "migration_barrier_eV": {"r2SCAN": 0.65, "HSE06": 0.66}, "r2SCAN_barrier_is_for_travel": "along [0 1 0]", "directions": {"about": "These are r²SCAN's as relaxed, and those by extent count from form A. Directions and planes are in the conventional cell, and stand for their equivalents, which together may span more dimensions than one path does. All but the lowest had a lighter search, and so are upper bounds.", "r2SCAN_barriers_by_extent_of_travel_eV": {"along [0 1 0]": 0.65, "within the (0 0 1) plane": 1.03}, "if_it_never_rests_on_a_host_site": {"r2SCAN_barrier_eV": 0.43, "from_a_form_whose_r2SCAN_energy_is_eV": 0.22, "which_is": "Mn between the sites. Nearest to the guest are 4 O at 1.95 to 1.99 Å."}}, "path": {"about": "Structures and energies here are r²SCAN's as relaxed, before the final single points, and energies count from form A. A letter stands for all of a form's copies by symmetry, and a hop may be taken either way. Up to five of the lowest forms are listed, with those on the path. Other atoms than those named may lie well off their sites.", "forms": {"A": {"r2SCAN_energy_eV": 0.0, "is": "Mn on a site of Zn, with a displaced Zn atom 2.7 Å from it. Nearest to the guest are 5 O at 1.98 to 2.21 Å."}, "B": {"r2SCAN_energy_eV": 0.21, "is": "Mn on a site of Zn, with a displaced Zn atom 2.8 Å from it. Nearest to the guest are 5 O at 1.98 to 2.21 Å."}, "C": {"r2SCAN_energy_eV": 0.22, "is": "Mn between the sites. Nearest to the guest are 4 O at 1.95 to 1.99 Å."}, "D": {"r2SCAN_energy_eV": 0.45, "is": "Mn between the sites. Nearest to the guest are 4 O at 1.95 to 1.97 Å."}, "E": {"r2SCAN_energy_eV": 0.45, "is": "Mn 0.3 Å from a site of Zn, with a displaced Zn atom 2.5 Å from it. Nearest to the guest are 5 O at 1.93 to 2.27 Å."}, "F": {"r2SCAN_energy_eV": 0.51, "is": "Mn between the sites. Nearest to the guest are 4 O at 1.96 to 2.21 Å and 1 O at 2.41 Å."}, "G": {"r2SCAN_energy_eV": 0.53, "is": "Mn between the sites. Nearest to the guest are 5 O at 1.98 to 2.25 Å."}}, "hops": [{"hop": 1, "between": ["C", "F"], "largest_moves": "Mn by 1.7 Å", "r2SCAN_energies_along_it_eV": [0.22, 0.35, 0.65, 0.56, 0.51], "is_the_highest": true}, {"hop": 2, "between": ["F", "G"], "largest_moves": "O by 0.4 Å", "r2SCAN_energies_along_it_eV": [0.51, 0.52, 0.53, 0.53, 0.53]}], "a_sequence_of_hops_that_repeats": [1, 2, 2, 1], "at_the_highest_saddle": "Nearest to the guest are 3 O at 1.90 to 2.04 Å.", "r2SCAN_top_of_the_lowest_path_found_that_passes_through_A_as_relaxed_eV": 1.34}, "other_spins_with_energies_over_this_lowest_form": [{"unpaired_electrons": 3, "lowest_form_eV": {"r2SCAN_in_the_smaller_cell": 0.45}, "top_of_its_path_eV": {"r2SCAN_in_the_smaller_cell": 1.7}}], "r2SCAN_as_relaxed_by_sites_in_the_supercell_eV": {"84": 0.64, "252": 0.65, "84, for the larger cell's form and saddle": 0.64}, "structures": {"about": "The cells are the host's r²SCAN ones. The atoms are those within 4.5 Å of the guest, in Å from it, as r²SCAN relaxed them. The saddle needn't lie beside the lowest form.", "space_group": "P2/m (10)", "conventional_cell_ang": [[5.758, 0.0, 0.0], [0.0, 3.296, 0.0], [-2.003, 0.0, 8.598]], "supercell_ang": [[7.76, 9.887, -8.598], [7.76, -9.887, -8.598], [-9.513, 9.887, -8.598]], "lowest_form": ["Mn 0.00 0.00 0.00", "O 1.14 1.60 -0.27", "O -1.99 -0.11 -0.14", "O 1.16 -1.80 -0.24", "O 0.09 -0.22 2.15", "O 0.19 -0.12 -2.19", "Zn 1.09 -1.84 1.68", "Ga 1.11 1.56 -2.44", "Zn -1.84 -0.11 -2.50", "Zn 0.07 3.22 0.12", "Ga 1.10 -1.77 -2.49", "Ga -2.86 1.56 0.04", "Ga 2.98 1.55 0.03", "Ga -2.86 -1.77 0.03", "Zn 0.00 -3.54 -0.05", "Ga 3.10 -1.76 -0.13", "In 1.02 1.54 3.10", "In -1.91 -0.11 3.09", "O -1.91 3.18 -0.16", "O -2.82 1.54 1.98", "O 0.03 3.16 2.10", "O 2.94 1.51 1.98", "O -2.84 1.54 -2.11", "O -2.82 -1.77 1.97", "O 0.16 3.18 -2.22", "O 3.91 -0.08 -0.20", "O -1.94 -3.42 -0.16", "O 2.95 1.54 -2.13", "O -2.84 -1.76 -2.11", "O 3.01 -1.76 1.90", "O 0.03 -3.40 2.06", "O 2.95 -1.76 -2.14", "O 0.18 -3.40 -2.20", "Zn -1.81 3.18 -2.50"], "highest_saddle": ["Mn 0.00 0.00 0.00", "O -1.63 0.91 0.32", "O 1.67 -0.94 0.19", "O -0.35 -0.83 -1.83", "O 0.41 0.67 2.39", "Zn -1.63 0.87 -1.81", "O 1.33 2.25 0.28", "Ga 1.60 -0.97 -1.86", "In -0.70 -1.14 2.28", "O -1.42 -2.39 0.56", "In -0.58 2.44 1.51", "In 2.43 0.73 1.51", "O 2.37 0.75 -1.92", "O -0.44 2.40 -1.98", "Zn -1.43 -2.51 -1.48", "Ga 1.42 2.38 -1.69", "O 0.58 -2.73 2.54", "In 2.40 -2.59 1.41", "In -3.48 0.76 1.40", "O -2.73 -0.88 2.63", "O 2.40 -2.63 -1.92", "O -3.53 0.75 -1.87", "O 1.40 -0.93 -3.83", "O -1.37 0.73 -3.90", "O -2.49 2.37 2.57", "O 3.32 -0.94 2.57", "Ga -0.44 -0.90 -4.19", "O -1.51 4.05 0.43", "O 4.28 0.74 0.43", "O 1.42 -4.20 0.28", "In -0.50 -4.22 1.39", "O -4.38 -0.90 0.28"]}, "notes_on_the_results": {"doubts": ["In r²SCAN a form with the displaced host atom further from the guest, or the host further rearranged, lies up to 0.4 eV below the lowest compact form. It isn't the zero here, so the barrier may be too low by that much, or the defect may break up before it travels."]}, "warnings_in_any_run_including_those_set_aside": {"cutoff_below_recommended": "The cutoff of 420 eV is below the recommended 500 eV.", "changed_orbitals": "An atom's p, d or f electrons moved to other orbitals or atoms between two SCF runs.", "changed_spin": "The magnetic moment of an atom or the cell changed by 0.3 Bohr magnetons between two SCF runs.", "neb_end_point": "The last end point is at least 0.341 eV higher than another geometry on the same side of the energy maximum, so the barrier from this end point is underestimated.", "neb_electronic_states": "The barrier may be based on energies from two different electronic states.", "barrier_in_doubt": "The path is highest at an end point, so it has no barrier, to the accuracy of force_tolerance."}, "run_times": ["a first look at one charge, with several r²SCAN relaxations side by side, in our DFT code (85 atoms): 711 s on 16 vCPUs (AMD EPYC).", "a stretch of the search, which is many r²SCAN relaxations and elastic bands, in our DFT code, 7 runs (85 atoms): 4,709 to 6,997 s each on 16 vCPUs (AMD EPYC).", "r²SCAN single point, in our DFT code, 6 runs (85 atoms): 18 to 44 s each on 16 vCPUs (AMD EPYC).", "a stretch of the search, which is many r²SCAN relaxations and elastic bands, in our DFT code, 2 runs (253 atoms): 1,870 to 7,065 s each on 32 vCPUs (AMD EPYC).", "r²SCAN single point, at the higher cutoff and on the finer mesh, in our DFT code, 3 runs (253 atoms): 680 to 827 s each on 16 vCPUs (AMD EPYC).", "relaxations in r²SCAN and then in HSE06, in our DFT code (85 atoms): 199 s on 16 vCPUs (AMD EPYC).", "elastic bands in r²SCAN and then in HSE06, with their ends' relaxations, in our DFT code, 2 runs (85 atoms): 481 to 682 s each on 16 vCPUs (AMD EPYC).", "HSE06 single point, in our DFT code (85 atoms): 108 s on 16 vCPUs (AMD EPYC)."]}